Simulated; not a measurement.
{"formula": "Y2CoRh", "space_group": "P4/mmm", "property": "relaxed structure and formation energy", "method": {"name": "r²SCAN", "program": "dft", "known_error": "On magnetic metals in our tests, it missed measured formation enthalpies by 0.08 eV per atom and volumes by 2% on average. Its competing phases and elements may have used any of our builds. Put on one zero, their energies agreed within 0.13 meV per atom in nine of ten, but about one magnetic run in fifty ended in another state."}, "notes": ["A learned potential took the relaxation's first steps, and DFT finished it. No distortion of lower symmetry was looked for, except any that an order of spins or orbitals brings, so the crystal may be unstable against one.", "The hull is built from a list of measured and predicted phases of these elements, in the same method. Most of those were relaxed by a learned potential and then loosely by DFT, which in a few left the potential's cell as it was.", "In our tests the cohesive energies of 22 transition metals missed by 0.4 eV per atom on average, and a compound carries its elements' errors in proportion.", "The states at the Fermi level are averaged over about 0.1 eV.", "The formation energy is relative to hcp Y (ferromagnetic in r²SCAN, unlike the real metal; the moments lower that metal by about 40 meV per Y atom), ferromagnetic fcc Co (lower in r²SCAN than its usual form) and fcc Rh.", "r²SCAN puts the magnetic metals Cr, Fe and Co too low in energy beside many of their compounds, so one that has been made can seem unstable, most of all where that element is among its competing phases. In our tests, the formation energies of CoSb, Co₂P, Zr₂Co, HfCo₂, FeGe, FeSi and Cr₃Si lay about 0.1 to 0.2 eV per atom above measured ones, but those of Pt's alloys with Cr or Fe (CrPt₃, FePt, FePt₃ and Fe₃Pt) lay about as far below.", "r²SCAN can give a metal moments that are too large, or that the real one lacks, and can choose the wrong order."], "values": {"formation_energy_eV_per_atom": -0.499, "energy_above_hull_meV_per_atom": 37, "cohesive_energy_eV_per_atom": 5.1, "band_gap_eV": 0.0, "states_at_fermi_level_per_eV_per_atom": 0.17, "unenhanced_sommerfeld_coefficient_mJ_per_K2_per_mol_of_atoms": 0.4, "density_g_per_cm3": 7.14, "volume_Å3_per_atom": 19.75, "magnetic_order": "antiferromagnetic", "kind_of_order_is_decided_in_this_method": true, "net_moment_μB_per_formula_unit": 0.0, "dimensions_of_bonding": 3, "is_polar": false, "nearest_neighbours_Å": {"Y–Co": 2.95, "Y–Rh": 2.95}, "neighbours": {"Y": "4 Co at 2.95 Å, 4 Rh at 2.95 Å and 6 Y (2 at 3.39 and 4 at 3.41 Å)", "Co": "8 Y at 2.95 Å, 2 Co at 3.39 Å and 4 Rh at 3.41 Å", "Rh": "8 Y at 2.95 Å, 2 Rh at 3.39 Å and 4 Co at 3.41 Å"}, "lowest_mixture_of_other_formulas": [{"formula": "Y5Rh3", "space_group": "P4/ncc", "share_of_atoms": 0.625, "formation_energy_eV_per_atom": -0.737, "structure_is_by_analogy": true}, {"formula": "Y3Co8", "space_group": "Im-3m", "share_of_atoms": 0.344, "formation_energy_eV_per_atom": -0.14, "structure_is_by_analogy": true}, {"formula": "YRh", "space_group": "Pm-3m", "share_of_atoms": 0.031, "formation_energy_eV_per_atom": -0.874, "structure_is_from": "the Materials Project"}], "energy_above_that_mixture_meV_per_atom": 37}, "structure": {"cell": {"a": 4.826, "c": 3.393}, "sites": [["Y", "2e", 0, 0.5, 0.5], ["Co", "1a", 0, 0, 0], ["Rh", "1c", 0.5, 0.5, 0]], "relaxed_in": "r²SCAN", "before_relaxation": {"source": "a calculated one from the Alexandria database", "space_group": "P4/mmm", "cell": {"a": 4.82, "c": 3.394}, "sites": [["Y", "2e", 0, 0.5, 0.5], ["Co", "1a", 0, 0, 0], ["Rh", "1c", 0.5, 0.5, 0]]}}, "notes_on_the_results": {"notes": ["Another structure of this formula, one built by analogy in space group Fm-3m, lies 9 meV per atom above the crystal.", "It has no gap, as the valence and conduction bands overlap, by at least 0.30 eV."]}, "run_times": {"relaxation_and_ground_state": ["The learned potential PET-OMat, first guess at the structure, which DFT may not use (4 atoms): 10 s on 4 vCPUs (AMD EPYC).", "r²SCAN single point, 11 runs: from 8 s (4 atoms, 512 k-points, light settings) to 54 s (8 atoms, 500 k-points, spin-polarised) on 4 vCPUs (Intel Xeon), summing to 5.0 min.", "r²SCAN single point (16 atoms, 128 k-points, spin-polarised, light settings): 11 s on 16 vCPUs (AMD EPYC).", "r²SCAN relaxation (4 atoms, 504 k-points, spin-polarised, 5 steps): 28 s on 4 vCPUs (Intel Xeon).", "r²SCAN relaxation, 4 runs (spin-polarised): from 9 s (8 atoms, 224 k-points, 4 steps) to 45 s (4 atoms, 2,548 k-points, 4 steps) on 16 vCPUs, summing to 83 s.", "r²SCAN single point with band energies, 3 runs (8 atoms, 500 k-points, spin-polarised): from 9 s (bands at 42 k-points) to 28 s (bands at 456 k-points) on 16 vCPUs, summing to 50 s.", "r²SCAN single point with band energies (8 atoms, 500 k-points, bands at 26 k-points, spin-polarised): 55 s on 4 vCPUs (Intel Xeon).", "Together these used 65 vCPU-minutes."]}}